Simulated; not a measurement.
{"formula": "Ca3Au3Al8", "space_group": "C2/m", "property": "plasma frequency and Fermi velocity", "method": {"name": "r²SCAN", "program": "The DFT code and BoltzTraP2 26.3.1", "known_error": "In our tests on 28 metals, its plasma frequencies missed the measured ones by 13% in the median and were mostly too high, most of all in the magnets Fe and FeSn, at 1.7 and 2.6 times the measured."}, "notes": ["BoltzTraP2 interpolated the bands from 4324 irreducible k-points. The sums over the Fermi surface are at 300 K, without spin–orbit coupling. The plasma frequency is Drude's, unscreened. All electrons are taken to have one mean free path λ, which isn't calculated. Correlations that make electrons heavier are left out."], "values": {"plasma_frequency_eV": 3.99, "rms_fermi_velocity_1e5_m_per_s": 6.37, "resistivity_times_mean_free_path_1e-16_ohm_m2": 20.7, "lowest_plasma_frequency_eV": 3.29, "highest_plasma_frequency_eV": 4.94, "resistivity_times_mean_free_path_along_best_axis_1e-16_ohm_m2": 13.6, "resistivity_times_mean_free_path_along_worst_axis_1e-16_ohm_m2": 29.2}, "structure": {"cell": {"a": 15.953, "b": 4.423, "c": 9.558, "beta": 126.26}, "sites": [["Ca", "2a", 0, 0, 0], ["Ca", "4i", 0.2891, 0, 0.2899], ["Au", "2c", 0, 0, 0.5], ["Au", "4i", 0.3503, 0, 0.9927], ["Al", "4i", 0.1396, 0, 0.4253], ["Al", "4i", 0.1472, 0, 0.8656], ["Al", "4i", 0.3433, 0, 0.7119], ["Al", "4i", 0.5005, 0, 0.677]], "relaxed_in": "r²SCAN", "starting_structure": "a calculated one from the Alexandria database"}, "ground_state": {"method": "r²SCAN", "program": "dft", "energy_above_hull_meV_per_atom": 49, "magnetic_order": "none"}, "notes_on_the_results": {"notes": ["The plasma frequency is 4.94 eV along b, 3.53 at 9° from the normal to the ab plane and 3.29 at 9° from a, with a root mean square of 3.99. On their own k-mesh, these sums have 0.29 states per eV and atom at the Fermi level.", "The resistivity times λ is 13.6 × 10⁻¹⁶ Ω m² along b, 27.0 at 17° from c and 29.2 at 17° from the normal to the bc plane, with a harmonic mean of 20.7."]}, "run_times": {"this_property": ["r²SCAN single point with band energies, 11 runs (14 atoms, 160 k-points): from 12 s (bands at 85 k-points) to 53 s (bands at 1,441 k-points) on 16 vCPUs (AMD EPYC), summing to 4.8 min.", "BoltzTraP2, band interpolation and Boltzmann transport, 4 runs (14 atoms, 6 bands): from 5 s (85 irreducible k-points) to 16 s (1,566 irreducible k-points) on 4 vCPUs (AMD EPYC), summing to 33 s.", "BoltzTraP2, band interpolation and Boltzmann transport (14 atoms, 6 bands, 4,324 irreducible k-points): 52 s on 32 vCPUs (AMD EPYC).", "Together these used 1.8 vCPU-hours."]}}